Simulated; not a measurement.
{"material": "Y₀.₅Bi₀.₅GaO₃/Ba₀.₅Pb₀.₅GeO₃ on NdGaO₃(001)", "family": "junctions of perovskite oxides", "design": {"substrate": "NdGaO3", "face": "001", "first": "Y0.5Bi0.5GaO3", "second": "Ba0.5Pb0.5GeO3"}, "method": "PAW at 520 eV. Each layer is relaxed in r²SCAN as a strained bulk crystal. Its band edges are those of a dielectric-dependent hybrid, which is PBE0 with its share of exact exchange set once to the inverse of the layer's electronic permittivity in r²SCAN. r²SCAN adds the shifts from a finer k-mesh and from spin–orbit coupling. The potentials at the atoms of an r²SCAN superlattice line up the two layers, whose middles are held while the interfaces relax, and the barriers are the mean of its two interfaces'.", "check_against_measurements": {"summary": "The barrier for holes was compared with five measured junctions (Schafranek et al., 2011; Treske et al., 2015; Baniecki et al., 2017; Kim et al., 2019; Hoffmann et al., 2026), which are too few for a verdict. Two of the five are photoemission values that their authors think 0.3 and 0.4 eV too small, and two more junctions were left out since laboratories disagree. Its mean error was 0.58 eV in a value, more than the measured values' mean size of 0.34 eV, and 0.43 eV in a change between two junctions, which beats predicting no change (0.73 eV) only through one of the five. Two barriers calculated as 1.1 eV were measured as 0.16 and 0.30 eV, and one calculated as −0.54 eV as 0.15 eV. HSE06, which hadn't been chosen beforehand, did better on the same five, with 0.37 eV in a value and 0.16 eV in a change. The barrier for electrons did worse than predicting no change, with a mean error of 1.2 eV on six junctions, whose values were derived from valence offsets and gaps, or from tunnelling fits that their authors call underestimates (Kim et al., 2017 and 2019; Cho et al., 2021). Alloys and the gaps are unchecked.", "properties": {"barrier for holes": {"bar": "missed, with too few cases, an error in a change of 0.43 eV, against a bar of 0.35 and 0.73 for predicting no change, and an error in a value of 0.58 eV, against a bar of 0.17", "least_change_taken_as_resolved": "0.75 eV"}}, "failed": {"barrier for electrons": "an error in a change of 0.83 eV, against a bar of 0.13 and 0.27 for predicting no change"}}, "no_result": "A layer has next to no gap in r²SCAN, so it has no permittivity to set the hybrid by.", "run_times": ["r²SCAN relaxation of a strained layer in the DFT code, 4 runs (20 atoms): 41 to 74 s each on 16 vCPUs (Intel Xeon).", "r²SCAN bands and permittivity of a strained layer in the DFT code (20 atoms): 119 s on 16 vCPUs (Intel Xeon).", "r²SCAN bands and permittivity of a strained layer in the DFT code, with no result: 16 s on 16 vCPUs (Intel Xeon).", "r²SCAN relaxation of the superlattice (120 atoms): 441 s on 16 vCPUs (Intel Xeon)."]}